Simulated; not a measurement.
{"formula": "CrIr2Pd", "space_group": "R-3m", "property": "Mössbauer parameters", "of": {"nucleus": "193Ir"}, "method": {"name": "r²SCAN", "program": "dft", "known_error": "These runs use the DFT code's usual PAW data, as the ground state did."}, "notes": ["The hyperfine field rests on the calculated magnetic order, leaves out its orbital and dipolar parts, which can be as large, and isn't given as a value. It has hardly been tested at this nucleus, and may be several times off.", "Spin–orbit coupling is left out, which can move the gradients at and beside Ir. In our tests it moved some heavy elements' by next to nothing, and Bi's in Bi₂Se₃ by over half.", "The gradients are those of the magnetic state, whose order, uneven filling of the orbitals or slight distortion can give a site a gradient or an asymmetry that the structure's symmetry forbids.", "The remaining notes are on the crystal's structure and ground state.", "r²SCAN puts the magnetic metals Cr, Fe and Co too low in energy beside many of their compounds, so one that has been made can seem unstable, most of all where that element is among its competing phases.", "r²SCAN can give a metal moments that are too large, or that the real one lacks, and can choose the wrong order."], "caution": "The crystal's structure or ground state is in some doubt; see the notes after the results.", "structure": {"cell": {"a": 2.716, "c": 26.403}, "sites": [["Cr", "3a", 0, 0, 0], ["Ir", "6c", 0, 0, 0.2555], ["Pd", "3b", 0, 0, 0.5]], "relaxed_in": "r²SCAN", "starting_structure": "a calculated one from the Alexandria database"}, "values": {"sites": {"Ir": {"isomer_shift_mm_per_s": 0.65, "quadrupole_splitting_mm_per_s": 0.75, "Vzz_1e21_V_per_m2": 4.62, "asymmetry": 0.55, "Vzz_axis": "at 33° to its shortest bond (to Cr)", "contact_hyperfine_field_T": null}}}, "ground_state": {"method": "r²SCAN", "program": "dft", "energy_above_hull_meV_per_atom": 109, "magnetic_order": "antiferromagnetic"}, "notes_on_the_results": {"notes": ["The parameters are for atoms at rest. Velocities are for the γ ray of 73 keV. The splitting has the sign of eQVzz, for the ground level's tabulated quadrupole moment Q of +751 mb (Stone, IAEA, INDC(NDS)-0833, 2021).", "At Ir the calculation gives a contact hyperfine field of size 24.9 T.", "By Löwdin's projections in the DFT code, Ir's d orbitals hold 7.91 electrons, and dxy + dx²−y² − (dxz + dyz)/2 − dz² is −0.15, with z along the axis of Vzz. These counts move charge from anions to cations, so they compare only between sites with like neighbours, and to about 0.03 electron. A positive imbalance makes Vzz more positive, but uneven p orbitals, which aren't counted, often outweigh it.", "The isomer shift is against Ir metal, from the density at the nucleus by a straight line that is fitted to the measured shifts of 7 sites. So few sites make the known error itself unsure, and five of them are complex ions, which we calculated in salts of our own choice.", "The remaining notes are on the crystal's structure and ground state.", "In its magnetic order, a distortion strains the crystal by up to 0.8% and shifts atoms by up to 0.02 Å, which is averaged out in the structure that is given."]}, "run_times": {"this_property": ["r²SCAN single point with electric field gradients (8 atoms, 3,960 k-points, spin-polarised): 5.9 min on 16 vCPUs (Intel Xeon).", "r²SCAN single point with electric field gradients on a coarser k-mesh as a check (8 atoms, 1,728 k-points, spin-polarised): 2.2 min on 16 vCPUs (Intel Xeon).", "r²SCAN single point (8 atoms, 2,700 k-points, spin-polarised): 1.9 min on 16 vCPUs (AMD EPYC).", "Together these used 2.7 vCPU-hours."]}}